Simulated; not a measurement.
{"formula": "K2Tl2P2S6", "space_group": "C2/m", "property": "spin–orbit splittings at the band edges", "method": {"name": "r²SCAN with spin–orbit coupling", "program": "dft", "known_error": "In our tests on 11 semiconductors with no atom heavier than tellurium, r²SCAN's split-off energies were typically 5% under the measured ones (in Carrier and Wei, arXiv:cond-mat/0403409), while its gaps are usually too narrow, and its spin splittings have had only one test against measurement (Sakano et al., arXiv:1205.3005)."}, "notes": ["The bands, and so the gap, were made self-consistent with spin–orbit coupling, with no atom moved.", "The crystal has an inversion, which with time reversal keeps every level twofold, so no band's spins are split.", "The remaining notes are on the crystal's structure and ground state.", "The gap in r²SCAN+rVV10 is typically 20 to 30% too narrow, by our tests.", "With spin–orbit coupling a gap in r²SCAN+rVV10 is usually too narrow, so it needn't be nearer the real one than the gap without."], "structure": {"cell": {"a": 11.005, "b": 7.781, "c": 8.027, "beta": 109.02}, "sites": [["K", "4i", 0.1356, 0, 0.4091], ["Tl", "4g", 0, 0.2319, 0], ["P", "4i", 0.4551, 0, 0.351], ["S", "4i", 0.3903, 0, 0.7377], ["S", "8j", 0.1502, 0.2834, 0.7173]], "relaxed_in": "r²SCAN+rVV10", "starting_structure": "a calculated one from the Alexandria database"}, "values": {"r²SCAN_gap_without_the_coupling_eV": 2.71, "r²SCAN_gap_with_the_coupling_eV": 2.55, "valence_top_at": "Γ", "conduction_bottom_at": "Γ", "valence_spin_splitting_meV": 0, "valence_spin_splitting_coefficient_α_eV_Å": 0, "conduction_spin_splitting_meV": 0, "conduction_spin_splitting_coefficient_α_eV_Å": 0}, "ground_state": {"method": "r²SCAN+rVV10", "program": "dft", "energy_above_hull_meV_per_atom": 47, "magnetic_order": "none"}, "notes_on_the_results": {"notes": ["Without the coupling, the valence edge at Γ has three levels within 295 meV. With it, the second pair of levels there lies 132 meV lower than the first, and the third 285 meV lower. The closest fit to one threefold level has a split-off energy of under 1 meV. That doesn't count as a value, since the fit misses one of the levels by 5.1 meV.", "Without the coupling, the conduction edge isn't a threefold level that lies clear of the other bands, so it gets no split-off energy."]}, "run_times": {"this_property": ["r²SCAN single point, 2 runs (12 atoms): 5 s (30 k-points) and 10 s (144 k-points) on 4 vCPUs (AMD EPYC).", "r²SCAN single point with band energies (12 atoms, 30 k-points, bands at 75 k-points): 8 s on 16 vCPUs (Intel Xeon).", "r²SCAN single point with band energies, 2 runs (12 atoms, 30 k-points): 6 s (bands at 22 k-points) and 20 s (bands at 32 k-points) on 4 vCPUs.", "r²SCAN+SOC single point with band energies (12 atoms, 30 k-points, with a search for the band edges over many further k-points): 19 s on 16 vCPUs (Intel Xeon).", "Together these used 9.9 vCPU-minutes."]}}